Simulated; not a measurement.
{"formula": "Ba2ZnUO6", "space_group": "Fm-3m", "property": "phonon spectrum", "method": {"name": "harmonic phonons by finite displacements in r²SCAN", "program": "Our DFT code for the forces and phonopy 4.13 for the interpolation, with our own scripts for the force constants and sums", "known_error": "In our tests of r²SCAN, 11 of 136 crystals with a measured structure had an imaginary mode, and in 7 crystals whose lowest mode was at 20i to 73i cm⁻¹, VASP's lay within 9 cm⁻¹ of it."}, "notes": ["The force constants are from frozen waves at 6 distinct wavevectors, on a superlattice that is at least 16 Å across.", "The LO–TO splitting is from Born charges and ε∞ found by perturbation theory in our DFT code with r²SCAN.", "The zone's boundary is listed only where a wave doubles the cell.", "The dispersion's lines are in the reciprocal axes of the conventional cell, and run from Γ up to the wave that doubles the primitive cell. A point with * is interpolated, which is least sure for the lowest branches, and can make a real mode imaginary. At ζ = 0 the longitudinal modes have their shift for that direction.", "A negative frequency is an imaginary one.", "The vibrations are calculated without spin–orbit coupling, which can shift them with such heavy atoms.", "The remaining notes are on the crystal's structure and ground state.", "Where empty 5f levels set the gap, that in r²SCAN can be far narrower than a hybrid functional's, and we haven't tested it against measurement.", "With spin–orbit coupling a gap in r²SCAN is usually too narrow, so it needn't be nearer the real one than the gap without."], "caution": "Some of these results are doubtful; see the notes after them.", "values": {"has_imaginary_modes": true, "most_imaginary_frequency_cm-1": -23, "most_imaginary_at": "Γ", "highest_frequency_cm-1": 743, "optical_frequencies_at_gamma_cm-1": [-23, -23, -23, 100, 100, 100, 104, 104, 104, 174, 174, 174, 225, 225, 225, 268, 268, 268, 337, 337, 337, 343, 343, 552, 552, 552, 743], "frequencies_at_zone_boundary_cm-1": {"L": [59, 59, 85, 85, 86, 96, 114, 114, 133, 133, 133, 147, 164, 164, 180, 186, 232, 232, 290, 290, 297, 297, 351, 380, 470, 470, 474, 474, 692, 722], "X": [72, 76, 76, 77, 79, 79, 111, 111, 124, 129, 163, 171, 171, 215, 215, 243, 243, 249, 269, 269, 275, 275, 323, 343, 383, 548, 548, 568, 621, 713]}, "dispersion_cm-1": {"(ζ, 0, 0)": {"ζ = 0": [-23, -23, -23, 0, 0, 0, 100, 100, 100, 104, 104, 125, 175, 175, 202, 225, 225, 225, 267, 267, 337, 337, 337, 343, 343, 347, 552, 552, 665, 743], "ζ = 1/2": [48, 51, 51, 85, 89, 90, 90, 108, 108, 124, 124, 138, 174, 181, 181, 233, 233, 237, 268, 268, 316, 316, 321, 343, 361, 463, 550, 550, 651, 732], "ζ = 1": [72, 76, 76, 77, 79, 79, 111, 111, 124, 129, 163, 171, 171, 215, 215, 243, 243, 249, 269, 269, 275, 275, 323, 343, 383, 548, 548, 568, 621, 713]}, "(ζ, ζ, 0)": {"ζ = 0": [-23, -23, -23, 0, 0, 0, 100, 100, 100, 104, 104, 125, 175, 175, 202, 225, 225, 225, 267, 267, 337, 337, 337, 343, 343, 347, 552, 552, 665, 743], "ζ = 1/2": [54, 66, 82, 88, 90, 102, 111, 113, 125, 133, 133, 134, 162, 179, 185, 207, 240, 254, 264, 267, 304, 314, 340, 352, 432, 470, 475, 554, 674, 723], "ζ = 1": [72, 76, 76, 77, 79, 79, 111, 111, 124, 129, 163, 171, 171, 215, 215, 243, 243, 249, 269, 269, 275, 275, 323, 343, 383, 548, 548, 568, 621, 713]}, "(ζ, ζ, ζ)": {"ζ = 0": [-23, -23, -23, 0, 0, 0, 100, 100, 100, 104, 104, 125, 175, 175, 202, 225, 225, 225, 267, 267, 337, 337, 337, 343, 343, 347, 552, 552, 665, 743], "ζ = 1/4*": [39, 39, 79, 81, 88, 88, 94, 96, 96, 112, 112, 121, 167, 167, 197, 211, 237, 237, 256, 256, 326, 326, 344, 364, 396, 396, 532, 532, 677, 735], "ζ = 1/2": [59, 59, 85, 85, 86, 96, 114, 114, 133, 133, 133, 147, 164, 164, 180, 186, 232, 232, 290, 290, 297, 297, 351, 380, 470, 470, 474, 474, 692, 722]}}, "density_of_states": {"bin_width_cm-1": 40, "percent_of_modes": [1, 9, 20, 10, 11, 6, 11, 6, 6, 3, 2, 2, 3, 5, 0, 0, 3, 2, 2], "percent_imaginary": "<0.1"}, "mean_frequency_cm-1": null, "zero_point_energy_meV_per_atom": null, "vibrational_entropy_J_per_K_mol_atoms": null, "isochoric_heat_capacity_J_per_K_mol_atoms": null}, "structure": {"cell": {"a": 8.398}, "sites": [["Ba", "8c", 0.25, 0.25, 0.25], ["Zn", "4a", 0, 0, 0], ["U", "4b", 0.5, 0.5, 0.5], ["O", "24e", 0.2523, 0, 0]], "relaxed_in": "r²SCAN", "starting_structure": "a calculated one from the Materials Project"}, "measured": ["The measured highest Raman-active phonon that isn't an LO mode is 762 cm⁻¹, by Raman scattering (Liegeois-Duyckaerts and Tarte, Spectrochimica Acta Part A, 1974).", "A measured frequency includes anharmonicity, which a harmonic one leaves out, and a mode that the measurement doesn't see can lie higher."], "ground_state": {"method": "r²SCAN", "program": "our DFT code", "energy_above_hull_meV_per_atom": 5, "magnetic_order": "none"}, "notes_on_the_results": {"notes": ["There are imaginary modes at 1 of the 6 wavevectors that were calculated. The lowest calculated mode is 23i cm⁻¹ at Γ. It has 100% of its kinetic energy on O. O moves furthest. So the crystal would probably distort at 0 K, unless zero-point motion prevents it. Heat can make such a structure stable, which harmonic phonons can't show.", "The optical frequencies at Γ are without the shift of the longitudinal modes, which takes none above the highest.", "The sums over the modes don't count as values, since they need every mode to be real. With every imaginary mode taken as a real one of the same size, the sums over the zone give a mean frequency of 254 cm⁻¹, a zero-point energy of 47.2 meV per atom, and at 298 K an entropy of 28.0 and a heat capacity of 21.4 J/(K·mol of atoms). The lowest gap in the spectrum runs from 568 to 621 cm⁻¹."]}, "run_times": {"this_property": ["Our DFT code, r²SCAN single point (10 atoms, 256 k-points): 12 s on 4 vCPUs (AMD EPYC).", "Our DFT code, r²SCAN single point, 24 runs: from 8 s (10 atoms, 256 k-points) to 61 s (40 atoms, 64 k-points) on 16 vCPUs (AMD EPYC), summing to 13 min.", "Our DFT code, r²SCAN DFPT permittivity and Born charges with their ground state (10 atoms, 5×5×5 k-mesh, 6×6×6 k-mesh for the field's response in a reduced basis, 10×10×10 k-mesh for the sum of the electric susceptibility): 2.1 min on 4 vCPUs (AMD EPYC).", "phonopy, phonon spectrum and thermal properties from given force constants (10 atoms): 2 s on 4 vCPUs (AMD EPYC).", "phonopy, phonon density of states from given force constants (10 atoms): 2 s on 4 vCPUs (AMD EPYC).", "phonopy, phonon dispersion from given force constants (10 atoms): 2 s on 4 vCPUs (AMD EPYC).", "Together these used 3.6 vCPU-hours."]}}